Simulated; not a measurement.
{"formula": "La8Sb4AsSe3", "space_group": "R-3m", "property": "Bader charges", "method": {"name": "r²SCAN+rVV10, with Bader's analysis of the density", "program": "our DFT code", "known_error": "In our tests on over 100 crystals, our DFT code's and VASP's mean charges of an element differed by 0.01 e in the median, and by about 0.3 e at most, in perchlorates, where our DFT code's match a calculation with all the electrons."}, "notes": ["A Bader charge is not an oxidation state: in a salt it's usually smaller, and in an alloy it also counts how the atoms share the space.", "Our own script averages the atoms' charges, and gives any maximum of the density on a bond between two like atoms of a non-metal or metalloid to those atoms.", "Electrons between the atoms, as in an electride, count as an atom's unless the density has a maximum there.", "The values leave out spin–orbit coupling."], "values": {"mean_charges_e": {"La": 1.59, "Sb": -1.65, "As": -1.77, "Se": -1.45}, "mean_basin_volumes_Å3": {"La": 24.0, "Sb": 42.8, "As": 36.8, "Se": 35.0}}, "structure": {"cell": {"a": 8.948, "c": 21.838}, "sites": [["La", "6c", 0, 0, 0.2474], ["La", "18h", 0.1647, 0.8353, 0.5797], ["Sb", "3a", 0, 0, 0], ["Sb", "9e", 0.5, 0, 0], ["As", "3b", 0, 0, 0.5], ["Se", "9d", 0.5, 0, 0.5]], "relaxed_in": "r²SCAN+rVV10", "starting_structure": "a calculated one from the Alexandria database"}, "ground_state": {"method": "r²SCAN+rVV10", "program": "our DFT code", "energy_above_hull_meV_per_atom": 12, "magnetic_order": "none"}, "run_times": {"this_property": ["Our DFT code, r²SCAN+rVV10 single point with Bader charges (16 atoms, 432 k-points): 34 s on 16 vCPUs (AMD EPYC)."]}}